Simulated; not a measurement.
{"formula": "ZnSn2As3", "space_group": "Cc", "property": "relaxed structure and formation energy", "method": {"name": "r²SCAN+rVV10", "program": "dft"}, "notes": ["A learned potential took the relaxation's first steps, and DFT finished it. No distortion of lower symmetry was looked for, except any that an order of spins or orbitals brings, so the crystal may be unstable against one.", "The values with spin–orbit coupling rest on a further run, with no atom moved. All the others leave it out.", "The hull is built from a list of measured and predicted phases of these elements, in the same method. Most of those were relaxed by a learned potential and then loosely by DFT, which in a few left the potential's cell as it was.", "The states at the Fermi level are averaged over about 0.1 eV.", "A label such as Sn1 counts that element's sites, in the structure's order.", "Our list of phases has no other structure of this formula, so none was compared."], "caution": "Some of these results are doubtful; see the notes after them.", "structure": {"cell": {"a": 7.171, "b": 12.522, "c": 7.715, "beta": 111.56}, "sites": [["Zn", "4a", 0, 0.0826, 0], ["Sn", "4a", 0.0064, 0.239, 0.5041], ["Sn", "4a", 0.0154, 0.4182, 0.9906], ["As", "4a", 0.3732, 0.0856, 0.1148], ["As", "4a", 0.4024, 0.2553, 0.6309], ["As", "4a", 0.4078, 0.4317, 0.1578]], "relaxed_in": "r²SCAN+rVV10", "before_relaxation": {"source": "a calculated one from the Alexandria database", "space_group": "Cc", "cell": {"a": 7.342, "b": 12.818, "c": 7.746, "beta": 110.43}, "sites": [["Zn", "4a", 0, 0.081, 0], ["Sn", "4a", 0.0077, 0.2425, 0.5082], ["Sn", "4a", 0.0152, 0.4169, 0.999], ["As", "4a", 0.3691, 0.0848, 0.1201], ["As", "4a", 0.3985, 0.2582, 0.6329], ["As", "4a", 0.4045, 0.4293, 0.1543]]}}, "values": {"formation_energy_eV_per_atom": -0.086, "energy_above_hull_meV_per_atom": 111, "cohesive_energy_eV_per_atom": 3.05, "band_gap_eV": 0.0, "states_at_fermi_level_per_eV_per_atom": 0.34, "unenhanced_sommerfeld_coefficient_mJ_per_K2_per_mol_of_atoms": 0.8, "density_g_per_cm3": 5.44, "volume_Å3_per_atom": 26.84, "magnetic_order": "none", "formation_energy_with_spin_orbit_eV_per_atom": -0.084, "band_gap_with_spin_orbit_eV": 0.0, "states_at_fermi_level_with_spin_orbit_per_eV_per_atom": 0.34, "dimensions_of_bonding": 3, "is_polar": true, "nearest_neighbours_Å": {"Zn–As": 2.47, "Sn–As": 2.63}, "neighbours": {"Zn": "4 As (1 at 2.47, 2 at 2.48 and 1 at 2.49 Å) [ZnAs₄ tetrahedron, angles 102 to 119°]", "Sn1": "4 As (1 at 2.65, 2 at 2.66 and 1 at 2.70 Å) [SnAs₄ tetrahedron, angles 103 to 119°]", "Sn2": "4 As at 2.63 to 2.70 Å [SnAs₄ tetrahedron, angles 105 to 116°]", "As1": "1 Zn at 2.49 Å and 3 Sn (2 at 2.66 and 1 at 2.70 Å)", "As2": "1 Zn at 2.48 Å and 3 Sn (1 at 2.65, 1 at 2.68 and 1 at 2.70 Å)", "As3": "2 Zn at 2.47 and 2.48 Å and 2 Sn at 2.63 and 2.66 Å"}, "lowest_mixture_of_other_formulas": [{"formula": "ZnSnAs2", "space_group": "I-42d", "share_of_atoms": 0.667, "formation_energy_eV_per_atom": -0.249, "structure_is_from": "the Materials Project"}, {"formula": "SnAs", "space_group": "I4mm", "share_of_atoms": 0.333, "formation_energy_eV_per_atom": -0.094, "structure_is_by_analogy": true}], "energy_above_that_mixture_meV_per_atom": 111}, "notes_on_the_results": {"notes": ["In a separate calculation of its elastic constants at 0 K, a strain lowered the structure's energy, so it came out mechanically unstable. These values are for it undistorted.", "Through its 4 As, Zn shares corners with 2 Zn (Zn–As–Zn 124°) and 10 Sn. Through its 4 As, each Sn shares corners with 5 Zn and 7 Sn (Sn–As–Sn 98 to 117°).", "The formation energy is relative to hcp Zn, grey Sn and grey As.", "No moments survive from a start with parallel spins."], "on_the_method": {"known_error": "On compounds with a large volume per atom in our tests, it missed measured formation enthalpies by 0.06 eV per atom and volumes by 1.7% on average. Its competing phases and elements may have used any of our builds. Put on one zero, their energies agreed within 0.13 meV per atom in nine of ten, but about one magnetic run in fifty ended in another state."}}, "run_times": {"relaxation_and_ground_state": ["The learned potential PET-MAD, first guess at the structure, which DFT may not use (12 atoms): 18 s on 4 vCPUs (AMD EPYC).", "r²SCAN+rVV10 single point (12 atoms, 3×3×3 k-mesh, spin-polarised): 23 s on 4 vCPUs (AMD EPYC).", "r²SCAN+rVV10 single point, 3 runs (12 atoms): from 9 s (108 k-points, light settings) to 21 s (294 k-points) on 16 vCPUs (AMD EPYC), summing to 46 s.", "r²SCAN+rVV10 relaxation, 2 runs (12 atoms): 39 s (294 k-points, 5 steps) and 45 s (5×5×5 k-mesh, 9 steps) on 16 vCPUs (AMD EPYC).", "r²SCAN+rVV10 single point with band energies (12 atoms, 180 k-points, bands at 215 k-points): 31 s on 16 vCPUs (AMD EPYC).", "r²SCAN+rVV10 single point with density of states (12 atoms, 4×4×4 k-mesh, 8×8×8 k-mesh for the density of states): 27 s on 16 vCPUs (AMD EPYC).", "r²SCAN+rVV10+SOC single point with density of states (12 atoms, 4×4×4 k-mesh, 8×8×8 k-mesh for the density of states): 72 s on 16 vCPUs (AMD EPYC).", "Together these used 72 vCPU-minutes."]}}